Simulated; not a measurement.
{"material": "amorphous Al₆₈Y₃₂ oxide", "nominal_atomic_percent": {"Al": 27.2, "O": 60.0, "Y": 12.8}, "how_its_cells_were_made": "The learned potential PET-MAD-S 1.6 cooled 6 melts of about 100 atoms (starting temperature 3500 to 3900 K) at 76 to 85 K/ps, with its pressure corrected to DFT's, to 45% of their starting temperature, and then to 300 K in a few ps. VASP, in r²SCAN+rVV10 without spin, then relaxed each glass's atoms and volume at 0 K. Springs kept the hot anions from pairing. So fast a quench leaves more disorder than a real glass has, and the composition may really crystallise or unmix.", "cell": "Number 1 of 6. One cell's values scatter about the glass's.", "atoms_in_the_cell": {"Al": 27, "O": 60, "Y": 13}, "structure": {"method": "A learned potential's quench, last relaxed in r²SCAN+rVV10 by our DFT code.", "cubic_cell_side_angstrom": 10.619, "positions_angstrom": {"Al": [[8.21, 1.51, 2.79], [1.27, 6.79, 5.72], [0.99, 4.88, 10.38], [6.84, 4.45, 8.38], [0.71, 8.97, 3.3], [3.73, 4.63, 6.4], [10.25, 1.02, 4.33], [4.8, 7.05, 8.05], [6.88, 3.18, 0.95], [5.76, 0.5, 1.59], [7.19, 8.77, 8.69], [3.74, 2.43, 4.69], [3.62, 6.1, 1.35], [4.59, 9.83, 9.81], [4.51, 5.55, 3.9], [3.68, 4.9, 9.36], [7.69, 4.83, 3.28], [1.44, 10.13, 0.11], [8.7, 7.56, 2.98], [9.58, 3.57, 8.44], [9.63, 4.9, 6.05], [5.04, 0.03, 6.13], [3.45, 8.42, 5.09], [9.94, 0.3, 8.71], [1.12, 3.34, 5.79], [1.99, 7.51, 9.87], [2.87, 0.08, 2.88]], "O": [[8.05, 4.73, 5.21], [1.06, 3.96, 1.4], [2.81, 2.9, 6.14], [6.23, 5.91, 3.73], [3.48, 0.23, 6.91], [9.88, 8.62, 2.29], [0.04, 3.8, 7.1], [8.51, 4.93, 7.84], [5.4, 2.21, 1.33], [0.66, 8.67, 9.78], [0.8, 6.2, 9.2], [10.01, 9.64, 7.38], [7.73, 8.06, 7.19], [5.39, 8.65, 8.63], [5.08, 9.07, 5.33], [7.82, 8.09, 4.43], [3.4, 6.64, 9.01], [1.99, 6.42, 0.76], [4.47, 10.25, 2.39], [4.66, 0.89, 9.25], [8.08, 7.77, 9.86], [4.18, 4.04, 7.98], [7.42, 7.85, 1.81], [9.09, 1.9, 8.52], [3.93, 7.21, 3.94], [8.13, 1.89, 0.96], [10.01, 1.49, 2.69], [6.06, 10.03, 0.22], [10.13, 3.97, 10.02], [6.67, 0.33, 6.78], [8.52, 1.13, 4.72], [0.76, 1.64, 5.43], [7.2, 0.04, 2.55], [10.27, 0.15, 10.52], [6.84, 3.52, 9.84], [6.58, 3.11, 7.32], [4.84, 7.32, 1.34], [4.62, 4.04, 4.89], [2.92, 1.86, 3.23], [1.05, 0.82, 8.32], [2.09, 1.28, 0.3], [9.16, 5.87, 3.01], [4.77, 6.27, 6.45], [2.48, 9.72, 4.31], [2.26, 8.09, 6.38], [2.19, 5.29, 5.79], [10.25, 6.56, 6.35], [1.04, 7.34, 4.01], [5.07, 1.36, 4.94], [1.57, 9.88, 1.97], [2.34, 3.85, 9.77], [7.25, 4.79, 1.52], [7.41, 3.04, 3.26], [8.11, 10.22, 9.1], [6.09, 6.01, 8.71], [3.36, 4.96, 2.69], [4.45, 4.89, 0.31], [10.47, 9.9, 4.61], [0.07, 4.24, 4.65], [3.0, 9.18, 10.19]], "Y": [[6.56, 6.41, 0.34], [3.21, 2.98, 1.25], [0.74, 5.4, 2.97], [9.87, 7.49, 8.43], [2.92, 1.88, 8.43], [10.45, 2.18, 0.66], [5.7, 8.45, 3.05], [6.83, 1.45, 8.82], [1.4, 10.27, 6.44], [6.95, 6.56, 5.81], [8.41, 9.72, 5.83], [6.9, 2.48, 5.38], [8.44, 9.59, 0.72]]}}, "density": {"method": "The volume that VASP's r²SCAN+rVV10 gave after the learned potential's quench.", "known_error": "It was 4% from the measured density (root mean square) in 45 oxide glasses and dense films.", "g_per_cm3": 3.94}, "thermal_conductivity": {"method": "Calculated by the harmonic theory of Allen and Feldman, in r²SCAN+rVV10 without spin, by our plane-wave PAW DFT code. That relaxed the cell's atoms again at its volume, to 0.003 eV/Å, and found its force constants by perturbation theory, at 500 eV and Γ. They were interpolated to 4×4×4 wavevectors, with the long-ranged forces of the Born charges. A mode's diffusivity sums its couplings to the others by the heat flux, and we gave that sum's delta function a Gaussian's standard deviation of 1.3 meV, which is four spacings of the lower half of the modes. The modes have Bose–Einstein statistics, and the structure is frozen at every temperature. Anharmonicity, the long free paths of sound waves, any electrons' heat and a film's interfaces are left out.", "known_error": "It usually reads low, and it failed its check on films. For about 55 bulk oxide glasses at room temperature, it gave a median 0.8 of the measured value, and 0.65 to 1.1 for eight in ten. About a quarter of those were measured as diffusivities, which we multiplied by our own heat capacities. For 19 oxide and nitride films the median was 0.8 too, but that range was 0.5 to 1.6, and it predicted the changes between one laboratory's films no better than assuming none. In–Zn and In–Ga–Zn oxides read 0.45 to 0.75, and no oxide of Hf or Zr could be checked. Other temperatures are nearly unchecked, and the cold values can be much lower still, as Si₃N₄'s was at 100 K.", "cautions": ["Some of these results are doubtful; see the notes after them."], "at_300_k_w_per_m_k": 1.09, "along_x_y_and_z_at_300_k_w_per_m_k": [1.08, 1.17, 1.03], "by_temperature_w_per_m_k": {"100 K": 0.494, "150 K": 0.716, "200 K": 0.882, "250 K": 1.0, "300 K": 1.09, "400 K": 1.21, "500 K": 1.27, "600 K": 1.31}, "notes_on_the_results": {"cautions": ["In this cell, some interpolated modes away from Γ are imaginary, and are left out.", "In this cell, halving or doubling the Gaussian changes the value at 300 K by 12%.", "In this cell, halving or doubling the Gaussian changes the value at 100 K by 26%."]}}, "dielectric_response": {"method": "Perturbation theory in r²SCAN+rVV10 by our DFT code, on a shifted 2×2×2 mesh, with the ions' part from the harmonic modes at Γ. One soft mode can dominate that part in a cell.", "known_error": "These weren't themselves checked against measurements. In 356 oxide cells both constants were a median 2% above those of a method in VASP, whose static constant erred by about 25% against measured oxides. That one was 1.6 to 1.8 times too high for five of nine films with much La or Zr, and only 0.4 to 0.6 of the four highest measured constants, those of Nb₂O₅, SrTa₂O₆, LaLuO₃ and a bismuth borate.", "electronic_dielectric_constant": 3.19, "static_dielectric_constant": 11.7, "mean_born_charges_e": {"Al": 2.73, "O": -2.02, "Y": 3.63}}, "run_times": ["r²SCAN+rVV10 relaxation, perturbation theory with a field and Allen–Feldman sums in our DFT code (100 atoms): 382 s on 16 vCPUs (AMD EPYC)."]}